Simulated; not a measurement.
{"formula": "Co(VO)2(PO4)2", "space_group": "P2_1/c", "property": "surface energy and band edges", "of": {"face": "(0 0 1)", "termination": "O (out of O2P), with O at 0.69 Å, V at 1.59 Å, O at 1.78 Å, OP (out of O2P) at 1.94 Å and O at 2.49 Å beneath it as cut"}, "method": {"name": "r²SCAN+U (U = 2.3 eV on Co and 1 eV on V) on a slab", "program": "dft", "known_error": "Magnets with a gap are untested, and on ten faces of other crystals ionisation energies were on average 0.8 eV too low in r²SCAN and 0.4 eV off in HSE06, and up to 1.7 and 1.1 too low. No slab in those tests had a U."}, "notes": ["The slab was started in the crystal's magnetic order, and no other was tried at the face.", "The band edges are the crystal's own, and leave out the face's states in the gap.", "The moments are sizes, for each element's outermost atoms, however deep those lie. Each is within a sphere whose radius is about 0.4 of its atom's shortest bond, so a change in that bond at the face changes the value by that alone.", "The cut isn't flat, but goes round some atoms.", "The cut breaks 8.6 Co–O (2.08 to 2.09 Å) and 8.6 V–O (2.04 to 2.26 Å) bonds per nm², for the two new faces together.", "The slab is bare and stoichiometric. A learned potential (PET-OMat) chose its cut and starting positions, from which r²SCAN+U relaxed it, with its middle held. A reconstruction may have been missed.", "The remaining notes are on the crystal's structure and ground state.", "In our tests on oxides, the gap in r²SCAN with a U missed measured ones by 0.5 eV on average, and was about as often too wide as too narrow.", "r²SCAN+U can choose the wrong magnetic order, or give one to a crystal that really has none."], "caution": "Some of these results are doubtful; see the notes after them.", "structure": {"cell": {"a": 6.341, "b": 7.333, "c": 7.349, "beta": 89.9}, "sites": [["Co", "2a", 0, 0, 0], ["V", "4e", 0.2592, 0.2203, 0.3304], ["P", "4e", 0.2512, 0.6218, 0.1253], ["O", "4e", 0.0572, 0.7502, 0.6199], ["O", "4e", 0.2245, 0.0055, 0.7923], ["O", "4e", 0.2334, 0.1628, 0.1135], ["O", "4e", 0.2617, 0.5089, 0.9519], ["O", "4e", 0.4434, 0.7451, 0.1448]], "relaxed_in": "r²SCAN+U (U = 2.3 eV on Co and 1 eV on V)", "starting_structure": "a calculated one from the Materials Project", "slab": {"atoms": 180, "thickness_A": 22.0, "surface_cell": {"a": 7.33, "b": 12.68, "gamma": 90.0}}}, "values": {"surface_energy_J_per_m2": 1.34, "ionisation_energy_eV": 8.83, "electron_affinity_eV": 7.06, "gap_at_face_eV": 0.89, "filled_surface_states_above_valence_top_eV": 0.88, "tensile_surface_stress_averaged_over_directions_N_per_m": 1.1, "outer_atoms_move_out_from_slab_middle_A": {"O": 0.02}, "moment_within_spheres_of_topmost_atoms_μB": {"V": 0.69, "Co": 2.48}, "their_moment_within_spheres_in_the_crystal_μB": {"V": 0.76, "Co": 2.61}}, "ground_state": {"method": "r²SCAN+U", "program": "dft", "energy_above_hull_meV_per_atom": 0, "magnetic_order": "antiferromagnetic"}, "notes_on_the_results": {"notes": ["A calculation of the band edges in HSE06 failed.", "In the slab's middle, the orbitals that have a U started from the crystal's own filling. Near its faces they went on from a thinner slab's, which had started from that too. The free atoms were slightly shaken. Some or all of the outer Co ions ended in another filling than the crystal's. The outer ions' other fillings weren't searched, and one may lie lower.", "Another cut of this face, which the learned potential puts about as low or lower, wasn't calculated to the end or failed a check."]}, "run_times": {"this_property": ["The learned potential PET-OMat, first guess at the structure, which DFT may not use (60 atoms): 18 s on 4 vCPUs (AMD EPYC).", "The learned potential PET-OMat, screening and relaxations of candidate slabs, 6 runs: from 10 s (at most 96 atoms) to 35 min (at most 200 atoms, 11 faces) on 16 vCPUs, summing to 51 min.", "r²SCAN+U relaxation in a fixed cell, 8 runs (spin-polarised): from 2.4 min (60 atoms, 24 k-points, 6 steps) to 20 min (120 atoms, 6 k-points, cell with vacuum, 14 steps) on 16 vCPUs (AMD EPYC), summing to 82 min.", "r²SCAN+U single point, 10 runs (spin-polarised): from 31 s (60 atoms, 24 k-points) to 9.8 min (180 atoms, 12 k-points, cell with vacuum) on 16 vCPUs (AMD EPYC), summing to 31 min.", "r²SCAN+U single point with band energies, 3 runs (spin-polarised): from 23 s (60 atoms, 12 k-points, bands at 1 k-point) to 19 min (180 atoms, 12 k-points, bands at 17 k-points, cell with vacuum) on 16 vCPUs (AMD EPYC), summing to 33 min.", "HSE06 single point with band energies (60 atoms, 12 k-points, bands at 3 k-points, spin-polarised): 2.2 min on 32 vCPUs (AMD EPYC).", "HSE06 single point, with its SCF unconverged, 4 runs (120 atoms, spin-polarised, cell with vacuum): from 20 min (2 k-points) to 56 min (6 k-points) on 32 vCPUs, summing to 2.2 h.", "r²SCAN+U single point, with its SCF unconverged, 2 runs (180 atoms, 4 k-points, spin-polarised, cell with vacuum): 54 to 70 min each on 32 vCPUs (AMD EPYC).", "r²SCAN+U single point, out of memory (180 atoms, 4 k-points, spin-polarised, cell with vacuum): 13 s on 32 vCPUs (AMD EPYC).", "Together these used 192 vCPU-hours.", "These runs were for 4 cuts of its faces together."]}}